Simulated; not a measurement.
{"property": "core-level binding energies and their shifts (XPS)", "surface": "bare W(110)", "species": "COS (carbonyl sulfide), after a reaction on the surface. It is split into CO (bonded to the surface's W) and S (bonded to the surface's W). Within the adsorbate 1 S–C bond opened.", "structure_from": "r²SCAN+rVV10 in our DFT code relaxed it, after a search with a learned potential. That search was for the whole adsorbate and met this product on the way, so other products may lie lower, and the barrier to it wasn't calculated. In that functional it lies at -5.11 eV from the clean slab and the free adsorbate.", "series": ["Core levels of the products of the adsorption of COS on the close-packed faces of bare metals, changing the metal", "Core levels of the products of the adsorption of COS on the metals, nitrides and oxides that meet in selective deposition, changing the surface"], "slab": "The slab was cut from the bulk crystal, with 4 atomic layers. The lowest 2 are held at the bulk's places. Here its cell has 64 W, O, C and S in all, on 1.13 nm², which makes 0.88 of the added species per nm².", "definition": "A binding energy is the energy that takes one electron out of that atom's core shell, with the other electrons relaxed and the nuclei held, as in the main line of an X-ray photoelectron spectrum (XPS). It counts from the Fermi level. For a shift from a gas, the clean face's work function is added. A shift is this line less the other, so that a positive one is a higher binding energy. Its initial-state part is the change in the depth of the shell's Kohn–Sham level without a hole, and its final-state part is the rest, which is negative where the hole is better screened. Satellites, multiplets and vibrations are left out.", "method": "Plane-wave PAW DFT in VASP 6.6.1, in r²SCAN, RPBE and PBEsol, all on that one structure, with a cutoff of 450 eV, real-space projectors, Gaussian smearing of 0.15 eV, a Γ-centred 3×3 mesh, and the Coulomb kernel cut off across the vacuum. The PAW files are W_sv_GW, O, C and S_GW. Each energy is the difference of two self-consistent total energies, with and without the hole (ΔSCF). The hole is spherical and has no spin, and the rest of the core is frozen. The runs have no spin. The electron goes to the Fermi level. Our own classical correction, for a charge and its mirror image with the calculated dipole, takes out the repulsion of the hole's periodic images. Charges are Bader's, from critic2, and count the hole's own. They're only a rough guide to a shift, since a hole makes its atom's basin swell, and the border between two atoms of one element moves easily. So a species' gain of Bader electrons overstates what the hole draws from the slab, most of all where its atom is bonded to the surface. A bond here is a distance within about 0.4 Å of the sum of two covalent radii.", "scale": "The calculation gives only differences, so each functional is made to match one measured line of each element, which no shift depends on: S 2p3/2 at 170.2 eV in H2S gas (as given by Jolly, 1980); O 1s at 539.9 eV in H2O gas (as given by Ozaki et al., 2016); C 1s at 290.84 eV in CH4 gas (as given by Wang and Chong, 2025); W 4f7/2 at 31.4 eV from the Fermi level in tungsten (as given by the X-Ray Data Booklet).", "known_errors": "Our lab check was on faces of metals, clean and with atoms or small molecules. r²SCAN missed 19 measured shifts of the substrate's own top atoms by 0.07 eV on average, or 20% of their mean size (RPBE by 0.06 eV and PBEsol by 0.06 eV), and by 0.1 at most, and had the right sign in 15 of the 15 of 0.2 eV or more. It missed 34 binding energies by 0.20 eV on average, or 0.05% (RPBE by 0.26 eV and PBEsol by 0.27 eV), and by 0.7 at most. In a change of those from one species or surface to another it missed by 0.29 eV, or 23% of the changes' mean size. That met our own marks. It had no case like this one, with such a species on this sort of substrate, so these values' errors may be larger. On the molecules by which we chose the PAW files, r²SCAN's shifts differed on average from those of all-electron PySCF, whose whole core relaxes, by 0.29 eV for S (6%; 6 molecules; 0.05 eV in the final-state part alone), 0.03 eV for O (2%; 8 molecules; 0.05 eV in the final-state part alone), 0.05 eV for C (1%; 10 molecules; 0.03 eV in the final-state part alone) and 0.07 eV for W (1%; 4 molecules; 0.03 eV in the final-state part alone). In tests on Al, Cu or Ru, a line moved by 0.02 eV on average and 0.07 at most with the holes twice as far apart, at the same coverage (6 holes, in PBEsol); by 0.01 eV on average and 0.02 at most with a finer k-mesh (6 holes, in PBEsol); by 0.04 eV on average and 0.14 at most with a cutoff of 600 eV and exact projectors (6 holes, in r²SCAN). At the top of a tall species the holes' distance moved one by 0.11 eV. No thicker slab of a metal was tested. No shift of a surface species from a free molecule was checked against measurements, and such a one also has the error of the face's vacuum level. The lines are for this coverage, and include the field of the species in the other cells. In three PBEsol tests outside metals, a quarter of the coverage moved a line by 0.14 to 0.37 eV, or 14 to 27% of the species' change to the vacuum level. A line also depends on its structure: bonds 0.02 Å shorter moved one molecule's Hf 4f by 0.22 eV.", "substrate": {"about": "Its own lines are of a hole in a supercell of 64 atoms of the bulk crystal, at the slab's calculated lattice. The scales' crystals have lattices of their own, so even a pure metal's line can differ a little from the one that sets its scale.", "binding_energy_eV": {"W 4f7/2": {"r²SCAN": 31.39, "RPBE": 31.39, "PBEsol": 31.39}}, "clean_face's_work_function_eV": {"r²SCAN": 4.92, "RPBE": 4.68, "PBEsol": 4.92}, "work_function_with_the_species_in_r²SCAN_eV": 4.95}, "lines": [{"line": "S 2p3/2", "atom": "S1", "which_is": "S, bonded to 4 W of the surface", "atoms_like_it_with_itself": 1, "bond_lengths_ang": {"surface W": [2.39, 2.39, 2.66, 2.89]}, "height_over_the_clean_face's_outermost_heavy_atom_ang": 1.7, "binding_energy_eV": {"r²SCAN": 161.86, "RPBE": 161.96, "PBEsol": 162.05}, "shifts": [{"from": "free COS's S bonded to C", "eV": {"r²SCAN": -3.91, "RPBE": -3.93, "PBEsol": -3.74}, "initial-state_part_in_r²SCAN_eV": 0.18, "final-state_part_in_r²SCAN_eV": -4.09}], "in_r²SCAN": {"bader_charge_without_and_with_the_hole_e": [-0.88, -0.67], "species'_gain_of_bader_electrons_with_the_hole": 0.79, "correction_for_the_hole's_images_already_included_eV": 0.0}}, {"line": "O 1s", "atom": "O2", "which_is": "O in CO, bonded to C, and to 2 W of the surface", "atoms_like_it_with_itself": 1, "bond_lengths_ang": {"C": [1.28], "surface W": [2.28, 2.36]}, "height_over_the_clean_face's_outermost_heavy_atom_ang": 1.9, "binding_energy_eV": {"r²SCAN": 531.7, "RPBE": 531.73, "PBEsol": 531.89}, "shifts": [{"from": "free COS's O bonded to C", "eV": {"r²SCAN": -3.81, "RPBE": -3.87, "PBEsol": -3.61}, "initial-state_part_in_r²SCAN_eV": 0.29, "final-state_part_in_r²SCAN_eV": -4.1}], "in_r²SCAN": {"bader_charge_without_and_with_the_hole_e": [-1.18, -0.78], "species'_gain_of_bader_electrons_with_the_hole": 0.85, "correction_for_the_hole's_images_already_included_eV": 0.0}}, {"line": "C 1s", "atom": "C3", "which_is": "C in CO, bonded to O, and to 3 W of the surface", "atoms_like_it_with_itself": 1, "bond_lengths_ang": {"O": [1.28], "surface W": [1.96, 2.29, 2.34]}, "height_over_the_clean_face's_outermost_heavy_atom_ang": 1.4, "binding_energy_eV": {"r²SCAN": 284.59, "RPBE": 284.62, "PBEsol": 284.84}, "shifts": [{"from": "free COS's C bonded to O and S", "eV": {"r²SCAN": -5.9, "RPBE": -5.73, "PBEsol": -5.47}, "initial-state_part_in_r²SCAN_eV": -1.2, "final-state_part_in_r²SCAN_eV": -4.7}], "in_r²SCAN": {"bader_charge_without_and_with_the_hole_e": [-0.03, -0.6], "species'_gain_of_bader_electrons_with_the_hole": 1.09, "correction_for_the_hole's_images_already_included_eV": 0.0}}, {"line": "W 4f7/2", "atom": "W4", "which_is": "surface W bonded to 10 W, and to O and C of the species", "atoms_like_it_with_itself": 2, "bond_lengths_ang": {"W": "2.68 to 3.20", "species O": [2.28], "species C": [2.29]}, "height_over_the_clean_face's_outermost_heavy_atom_ang": 0.0, "binding_energy_eV": {"r²SCAN": 31.3, "RPBE": 31.31, "PBEsol": 31.32}, "shifts": [{"from": "the substrate's own line", "eV": {"r²SCAN": -0.09, "RPBE": -0.08, "PBEsol": -0.07}, "initial-state_part_in_r²SCAN_eV": 0.06, "final-state_part_in_r²SCAN_eV": -0.15}], "in_r²SCAN": {"bader_charge_without_and_with_the_hole_e": [0.25, -0.31], "range_of_the_like_atoms'_initial-state_shifts_from_this_one_eV": [0.0, 0.13], "correction_for_the_hole's_images_already_included_eV": 0.0}}, {"line": "W 4f7/2", "atom": "W5", "which_is": "surface W bonded to 10 W, and to S of the species", "atoms_like_it_with_itself": 4, "bond_lengths_ang": {"W": "2.68 to 3.32", "species S": [2.39]}, "height_over_the_clean_face's_outermost_heavy_atom_ang": 0.0, "binding_energy_eV": {"r²SCAN": 31.29, "RPBE": 31.28, "PBEsol": 31.28}, "shifts": [{"from": "the substrate's own line", "eV": {"r²SCAN": -0.1, "RPBE": -0.12, "PBEsol": -0.11}, "initial-state_part_in_r²SCAN_eV": 0.03, "final-state_part_in_r²SCAN_eV": -0.13}], "in_r²SCAN": {"bader_charge_without_and_with_the_hole_e": [0.17, -0.42], "range_of_the_like_atoms'_initial-state_shifts_from_this_one_eV": [-0.01, 0.22], "correction_for_the_hole's_images_already_included_eV": 0.0}}, {"line": "W 4f7/2", "atom": "W6", "which_is": "surface W bonded to 10 W, and to C of the species", "atoms_like_it_with_itself": 1, "bond_lengths_ang": {"W": "2.72 to 3.20", "species C": [1.96]}, "height_over_the_clean_face's_outermost_heavy_atom_ang": 0.0, "binding_energy_eV": {"r²SCAN": 31.2, "RPBE": 31.2, "PBEsol": 31.2}, "shifts": [{"from": "the substrate's own line", "eV": {"r²SCAN": -0.2, "RPBE": -0.19, "PBEsol": -0.19}, "initial-state_part_in_r²SCAN_eV": -0.13, "final-state_part_in_r²SCAN_eV": -0.07}], "in_r²SCAN": {"bader_charge_without_and_with_the_hole_e": [0.34, -0.25], "correction_for_the_hole's_images_already_included_eV": 0.0}}], "agreement_of_the_functionals": {"shifts_whose_sign_they_agree_on": 5, "shifts_whose_sign_they_disagree_on": 0, "other_shifts_within_0.1_eV_of_zero_in_one_or_more": 1, "their_mean_span": "0.15 eV, or 7% of the shifts' mean size"}, "clean_face's_top_atoms'_binding_energies_in_r²SCAN_eV": ["W bonded to 10 W, 0.0 Å deep: 31.16", "W bonded to 14 W, 2.2 Å deep: 31.40"], "structure": {"about": "In Å, with z along the outward normal. The atoms with lines are numbered, and the rest of the species and the slab's nearest atoms follow.", "cell_ang": [[10.951, 0.0, 0.0], [-3.65, 10.325, 0.0], [0.0, 0.0, 19.0]], "atoms": ["S1 0.00 0.00 0.00", "O2 -4.79 2.45 0.17", "C3 -3.71 2.90 -0.36", "W4 -4.43 1.18 -1.69", "W5 -0.86 -1.42 -1.72", "W6 -2.60 3.81 -1.70", "W -5.43 3.80 -1.66", "W 1.05 1.29 -1.72", "W -1.70 1.20 -1.65", "W -1.73 -2.67 -3.93", "W -3.57 -1.35 -1.74", "W 0.10 -3.94 -1.75", "W -3.54 2.50 -3.90", "W -5.37 -0.07 -3.91", "W 0.12 3.82 -1.75", "W 0.10 -0.06 -3.89", "W -1.70 5.12 -3.94", "W -7.21 1.23 -1.76", "W 1.92 -1.36 -1.68", "W -2.63 -0.06 -3.88", "W -2.62 -3.97 -1.75", "W 1.01 -2.63 -3.88", "W -0.80 2.52 -3.89", "W -4.44 5.09 -3.89", "W -0.83 6.40 -1.76", "W -6.31 -1.35 -1.74", "W -6.27 2.52 -3.88"]}, "run_times": ["the ground state of a slab in VASP, in PBEsol and then RPBE and then r²SCAN (67 atoms): 3,257 s on 16 vCPUs (AMD EPYC).", "a core hole of a slab in VASP, in PBEsol and then RPBE and then r²SCAN, 6 runs (67 atoms): 2,926 to 10,372 s each on 16 vCPUs (AMD EPYC, Intel Xeon)."]}